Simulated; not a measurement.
{"formula": "Y2RhB10", "space_group": "Pbam", "property": "surface energy and work function", "of": {"face": "(0 1 0)", "terminations": ["B, with Rh at 0.48 Å beneath it as cut", "2 B, with Y at 0.19 Å beneath it as cut"]}, "method": {"name": "r²SCAN on a slab", "program": "dft", "known_error": "In our r²SCAN tests, work functions were 0.2 eV too low on average and up to 0.7 (37 faces of 16 crystals), and five elements' mean surface energies within 21% of measurement; compounds' are untested."}, "notes": ["The surface stress is rough: in our test on one face of a metal, it went from 0.8 to 1.9 N/m with the mesh and the thickness.", "The cut breaks 34.0 Y–B (2.93 to 3.02 Å), 12.8 B–B (1.76 to 1.77 Å), 12.8 Rh–B (2.19 to 2.21 Å) and 8.5 Y–Rh (3.08 Å) bonds per nm², for the two new faces together.", "The slab's two sides differ, so its energy and stress are their means, and any pair of numbers is in the order of the terminations.", "The slab is bare and stoichiometric. A learned potential (PET-OMat) chose its cut and starting positions, from which r²SCAN relaxed it, with its middle held. A reconstruction may have been missed, and no other thickness was tried."], "structure": {"cell": {"a": 5.66, "b": 11.291, "c": 4.155}, "sites": [["Y", "4g", 0.2017, 0.3643, 0], ["Rh", "2b", 0, 0, 0.5], ["B", "4h", 0.0537, 0.1924, 0.5], ["B", "4h", 0.1194, 0.5424, 0.5], ["B", "4h", 0.1385, 0.6975, 0.5], ["B", "8i", 0.2183, 0.1186, 0.1988]], "relaxed_in": "r²SCAN", "starting_structure": "a calculated one from the Alexandria database", "slab": {"atoms": 26, "thickness_A": 11.3, "surface_cell": {"a": 4.16, "b": 5.66, "gamma": 90.0}}}, "values": {"mean_surface_energy_J_per_m2": 2.38, "work_function_eV": [4.55, 3.89], "mean_tensile_surface_stress_averaged_over_directions_N_per_m": 1.2, "outer_atoms_move_out_from_slab_middle_A": [{"B": -0.38}, {"B": -0.22}]}, "ground_state": {"method": "r²SCAN", "program": "dft", "energy_above_hull_meV_per_atom": 0, "magnetic_order": "none"}, "run_times": {"this_property": ["The learned potential PET-OMat, first guess at the structure, which DFT may not use (26 atoms): 9 s on 4 vCPUs (AMD EPYC).", "The learned potential PET-OMat, screening and relaxations of candidate slabs, 4 runs: from 90 s (at most 112 atoms, 1 face) to 5.3 min (at most 112 atoms, 12 faces) on 16 vCPUs, summing to 13 min.", "r²SCAN relaxation in a fixed cell, 4 runs (cell with vacuum): from 18 s (26 atoms, 63 k-points, 6 steps) to 6.0 min (104 atoms, 20 k-points, 7 steps) on 16 vCPUs (Intel Xeon), summing to 14 min.", "r²SCAN single point, 8 runs: from 30 s (26 atoms, 780 k-points) to 2.3 min (104 atoms, 35 k-points, cell with vacuum) on 16 vCPUs (Intel Xeon), summing to 10 min.", "Together these used 9.8 vCPU-hours.", "These runs were for 4 cuts of its faces together."]}}